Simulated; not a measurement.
{"formula": "SrCaMo2O8", "space_group": "I-4m2", "property": "Seebeck coefficient against doping and temperature", "of": {"carriers": "holes"}, "method": {"name": "Boltzmann equation at a constant relaxation time, on HSE06's bands with spin–orbit coupling, as our own script fitted them to its levels and r²SCAN's", "program": "The DFT code and BoltzTraP2 26.3.1", "known_error": "In our only tests with gaps over 1 eV in r²SCAN, on three oxides and TiCoSb, whose gaps reach 2.2 eV, it fell short of all 14 measured coefficients, typically by a third."}, "notes": ["BoltzTraP2 interpolated the bands from 82 k-points that symmetry leaves distinct, and misses further points near the edges by about 1 meV.", "Each mass is that of one parabolic band with as many holes and the same conductivity or Seebeck coefficient.", "The values without an axis are for grains of all orientations side by side.", "While one sign of carrier conducts, the coefficient depends on how the relaxation time changes with energy, and not on its length. The second set of values has scattering in proportion to the density of states, which in doped crystals missed measurements by more, nearly always falling short, and sometimes had the wrong sign.", "Doping only moves the Fermi level in the static crystal's bands, which is crude at 10²¹ per cm³. Phonon drag and polarons are left out, and whether the crystal can be so doped or so heated isn't calculated.", "The remaining notes are on the crystal's structure and ground state.", "In a wide-gap oxide of Ti, V, Nb, Ta, Mo or W, the gap in r²SCAN is typically 0 to 15% below the measured edge of absorption, by our tests."], "caution": "Some of these results are doubtful; see the notes after them.", "values": {"net_doping_per_cm3": [1e+18, 1e+19, 1e+20, 1e+21], "seebeck_coefficient_microvolt_per_K": {"300 K": [805, 607, 409, 216], "600 K": [876, 678, 480, 282], "900 K": [905, 707, 508, 310]}, "seebeck_coefficient_with_scattering_by_density_of_states_microvolt_per_K": {"300 K": [750, 552, 355, 166], "600 K": [838, 640, 442, 247], "900 K": [882, 684, 486, 289]}, "seebeck_coefficient_by_axis_microvolt_per_K": {"a": {"300 K": [803, 604, 406, 213], "600 K": [870, 672, 473, 276], "900 K": [899, 701, 502, 304]}, "c": {"300 K": [812, 614, 417, 227], "600 K": [895, 696, 498, 301], "900 K": [921, 723, 524, 326]}}, "conductivity_over_relaxation_time_1e18_per_ohm_m_s": {"300 K": [0.0048, 0.048, 0.48, 4.9], "600 K": [0.0046, 0.046, 0.46, 4.6], "900 K": [0.0041, 0.041, 0.41, 4.0]}, "conductivity_over_relaxation_time_by_axis_1e18_per_ohm_m_s": {"a": {"300 K": [0.0056, 0.056, 0.56, 5.7], "600 K": [0.0052, 0.052, 0.52, 5.1], "900 K": [0.0045, 0.045, 0.45, 4.4]}, "c": {"300 K": [0.0032, 0.032, 0.32, 3.3], "600 K": [0.0034, 0.034, 0.34, 3.5], "900 K": [0.0033, 0.033, 0.33, 3.3]}}, "fermi_level_below_the_valence_band_top_eV": {"300 K": [-0.17, -0.11, -0.05, 0.02], "600 K": [-0.4, -0.28, -0.16, -0.04], "900 K": [-0.65, -0.47, -0.3, -0.11]}, "conductivity_mass_in_electron_masses": {"300 K": [5.9, 5.9, 5.9, 5.7], "600 K": [6.1, 6.1, 6.1, 6.2], "900 K": [6.9, 6.9, 6.9, 7.0]}, "seebeck_mass_in_electron_masses": {"300 K": [11, 11, 11, 11], "600 K": [9.7, 9.7, 9.7, 9.5], "900 K": [8.1, 8.1, 8.1, 7.9]}, "highest_power_factor_over_relaxation_time_1e10_W_per_m_K2_s": {"300 K": 23, "600 K": 36, "900 K": 39}, "doping_at_that_power_factor_per_cm3": {"300 K": 1e+21, "600 K": 1e+21, "900 K": 1e+21}, "seebeck_coefficient_at_that_power_factor_microvolt_per_K": {"300 K": 216, "600 K": 282, "900 K": 310}, "gap_of_these_bands_eV": 5.36}, "structure": {"cell": {"a": 7.53, "c": 6.707}, "sites": [["Sr", "2a", 0, 0, 0], ["Ca", "2c", 0, 0.5, 0.25], ["Mo", "2b", 0, 0, 0.5], ["Mo", "2d", 0, 0.5, 0.75], ["O", "8i", 0.187, 0, 0.6598], ["O", "8i", 0.3184, 0, 0.084]], "relaxed_in": "r²SCAN", "starting_structure": "a calculated one from the Alexandria database"}, "ground_state": {"method": "r²SCAN", "program": "dft", "energy_above_hull_meV_per_atom": 51, "magnetic_order": "none"}, "notes_on_the_results": {"notes": ["The holes are so heavy that they may hop rather than move in bands, which the calculation assumes.", "The bands are r²SCAN's, corrected by a fit to HSE06's own levels at 37 k-points. Near the edges the fit misses a point that is left out of it by about 1 meV, on average.", "The bands have a gap of 5.36 eV, against a gap of 4.28 eV in r²SCAN with spin–orbit coupling.", "Within 0.3 eV of their top, the valence bands have maxima at Γ (one valley), at a point near k = (0, 0, 0.33) (2 valleys, shared by 3 bands of one spin, 0.05 eV lower), at Γ (one valley, in one spin–orbit branch, 0.14 eV lower) and at Γ (one valley, 0.17 eV lower). Here k is in the reciprocal axes of the conventional cell. Valleys with a barrier of under 15 meV between them count as one. Where the coupling parts the spins, a valley that is named for a point may lie beside it.", "The highest power factor is sought among the dopings of 10¹⁷ to 10²¹ per cm³ that give the coefficient the carriers' own sign, and leave the Fermi level within 0.5 eV of the gap. At 300, 600 and 900 K it is still rising at one of those limits."]}, "run_times": {"this_property": ["r²SCAN+SOC single point with band energies, 2 runs (12 atoms, 45 k-points): 9 s (bands at 27 k-points) and 40 s (bands at 79 k-points) on 16 vCPUs.", "r²SCAN+SOC single point with band energies (12 atoms, 45 k-points, bands at 6 k-points): 18 s on 4 vCPUs (Intel Xeon).", "Gaussian-process model of a hybrid's correction to the bands, 3 runs: 1 to 2 s each on 4 vCPUs (Intel Xeon), summing to 4 s.", "HSE06+SOC single point with band energies, 2 runs (12 atoms, 3×3×3 k-mesh, light settings): 92 s (bands at 18 k-points) and 2.2 min (bands at 13 k-points) on 16 vCPUs.", "BoltzTraP2, band interpolation and Boltzmann transport (12 atoms, 30 bands, 82 irreducible k-points): 11 s on 4 vCPUs (Intel Xeon).", "BoltzTraP2, band interpolation and search for valleys (12 atoms, 30 bands, 82 irreducible k-points): 2 s on 4 vCPUs (Intel Xeon).", "Together these used 75 vCPU-minutes."]}}